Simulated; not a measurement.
{"formula": "C13H10N2O4", "space_group": "Pc", "property": "electric field gradients and quadrupole couplings", "method": {"name": "r²SCAN+rVV10", "program": "dft", "known_error": "In our tests on 74 crystals, 83 quadrupole couplings of various elements lay typically 10% from the measured ones, and within 25% four times in five, though small ones can be far off."}, "notes": ["The gradients are for atoms at rest. Vzz is the tensor's principal value of largest size. A coupling is the size of eQVzz/h, for the isotope's tabulated quadrupole moment Q (Stone, IAEA, INDC(NDS)-0833, 2021). A site's number counts its element's sites in the structure's order.", "Our tests had no ²H, and no ¹⁴N in a molecule. Where water or a CH₃, NH₃ or NH₄ group turns, a measured coupling is an average, and can be far smaller.", "The remaining notes are on the crystal's structure and ground state.", "In a crystal of molecules, the gap in r²SCAN+rVV10 was typically 35 to 45% narrower than by G₀W₀ in our tests."], "caution": "Some of these results are doubtful; see the notes after them.", "structure": {"cell": {"a": 9.553, "b": 4.806, "c": 11.787, "beta": 93.92}, "sites": [["C", "2a", 0, 0.0274, 0], ["C", "2a", 0.0025, 0.097, 0.6092], ["C", "2a", 0.098, 0.2456, 0.9642], ["C", "2a", 0.2924, 0.4409, 0.5311], ["C", "2a", 0.3029, 0.2812, 0.4328], ["C", "2a", 0.3864, 0.3968, 0.6256], ["C", "2a", 0.4064, 0.078, 0.4311], ["C", "2a", 0.4888, 0.1935, 0.6226], ["C", "2a", 0.4987, 0.0322, 0.5254], ["C", "2a", 0.8075, 0.2759, 0.4406], ["C", "2a", 0.8102, 0.401, 0.5474], ["C", "2a", 0.8994, 0.0647, 0.4175], ["C", "2a", 0.9073, 0.3104, 0.6307], ["H", "2a", 0.0923, 0.1306, 0.7619], ["H", "2a", 0.1883, 0.2667, 0.1218], ["H", "2a", 0.2301, 0.3142, 0.3601], ["H", "2a", 0.3801, 0.5238, 0.7014], ["H", "2a", 0.4135, -0.0482, 0.3554], ["H", "2a", 0.5613, 0.1627, 0.6961], ["H", "2a", 0.5772, 0.1294, 0.0232], ["H", "2a", 0.7368, 0.4363, 0.065], ["H", "2a", 0.8926, -0.0281, 0.3339], ["H", "2a", 0.9134, 0.4071, 0.7139], ["O", "2a", 0.0929, 0.3247, 0.8629], ["O", "2a", 0.096, -0.0118, 0.1907], ["O", "2a", 0.6356, 0.4251, 0.8699], ["O", "2a", 0.7024, 0.2476, 0.2592], ["N", "2a", 0.1893, 0.3549, 0.0436], ["N", "2a", 0.7083, 0.3716, 0.3508]], "relaxed_in": "r²SCAN+rVV10", "starting_structure": "a measured one from the Crystallography Open Database"}, "values": {"sites": {"C1": {"Vzz_1e21_V_per_m2": 1.14, "asymmetry": 0.96}, "C2": {"Vzz_1e21_V_per_m2": -3.53, "asymmetry": 0.42}, "C3": {"Vzz_1e21_V_per_m2": 2.92, "asymmetry": 0.46}, "C4": {"Vzz_1e21_V_per_m2": -3.1, "asymmetry": 0.13}, "C5": {"Vzz_1e21_V_per_m2": 2.49, "asymmetry": 0.41}, "C6": {"Vzz_1e21_V_per_m2": 2.39, "asymmetry": 0.42}, "C7": {"Vzz_1e21_V_per_m2": 3.06, "asymmetry": 0.13}, "C8": {"Vzz_1e21_V_per_m2": 3.31, "asymmetry": 0.07}, "C9": {"Vzz_1e21_V_per_m2": 2.99, "asymmetry": 0.06}, "C10": {"Vzz_1e21_V_per_m2": 2.64, "asymmetry": 0.96}, "C11": {"Vzz_1e21_V_per_m2": 3.76, "asymmetry": 0.23}, "C12": {"Vzz_1e21_V_per_m2": 3.59, "asymmetry": 0.17}, "C13": {"Vzz_1e21_V_per_m2": 1.99, "asymmetry": 0.4}, "H1": {"Vzz_1e21_V_per_m2": 2.14, "asymmetry": 0.19, "isotope": "2H", "quadrupole_coupling_size_MHz": 0.148, "highest_NQR_line_MHz": 0.118}, "H2": {"Vzz_1e21_V_per_m2": 3.21, "asymmetry": 0.21, "isotope": "2H", "quadrupole_coupling_size_MHz": 0.222, "highest_NQR_line_MHz": 0.178}, "H3": {"Vzz_1e21_V_per_m2": 2.92, "asymmetry": 0.05, "isotope": "2H", "quadrupole_coupling_size_MHz": 0.202, "highest_NQR_line_MHz": 0.154}, "H4": {"Vzz_1e21_V_per_m2": 2.84, "asymmetry": 0.09, "isotope": "2H", "quadrupole_coupling_size_MHz": 0.196, "highest_NQR_line_MHz": 0.152}, "H5": {"Vzz_1e21_V_per_m2": 2.86, "asymmetry": 0.06, "isotope": "2H", "quadrupole_coupling_size_MHz": 0.198, "highest_NQR_line_MHz": 0.151}, "H6": {"Vzz_1e21_V_per_m2": 2.84, "asymmetry": 0.04, "isotope": "2H", "quadrupole_coupling_size_MHz": 0.196, "highest_NQR_line_MHz": 0.149}, "H7": {"Vzz_1e21_V_per_m2": 2.94, "asymmetry": 0.05, "isotope": "2H", "quadrupole_coupling_size_MHz": 0.203, "highest_NQR_line_MHz": 0.155}, "H8": {"Vzz_1e21_V_per_m2": 2.88, "asymmetry": 0.03, "isotope": "2H", "quadrupole_coupling_size_MHz": 0.199, "highest_NQR_line_MHz": 0.151}, "H9": {"Vzz_1e21_V_per_m2": 2.91, "asymmetry": 0.02, "isotope": "2H", "quadrupole_coupling_size_MHz": 0.201, "highest_NQR_line_MHz": 0.152}, "H10": {"Vzz_1e21_V_per_m2": 2.85, "asymmetry": 0.07, "isotope": "2H", "quadrupole_coupling_size_MHz": 0.197, "highest_NQR_line_MHz": 0.151}, "O1": {"Vzz_1e21_V_per_m2": -14.1, "asymmetry": 0.59, "isotope": "17O", "quadrupole_coupling_size_MHz": 8.75, "highest_NQR_line_MHz": 2.48}, "O2": {"Vzz_1e21_V_per_m2": 13.8, "asymmetry": 0.39, "isotope": "17O", "quadrupole_coupling_size_MHz": 8.55, "highest_NQR_line_MHz": 2.49}, "O3": {"Vzz_1e21_V_per_m2": -22.2, "asymmetry": 0.68, "isotope": "17O", "quadrupole_coupling_size_MHz": 13.7, "highest_NQR_line_MHz": 3.83}, "O4": {"Vzz_1e21_V_per_m2": -21.9, "asymmetry": 0.73, "isotope": "17O", "quadrupole_coupling_size_MHz": 13.6, "highest_NQR_line_MHz": 3.76}, "N1": {"Vzz_1e21_V_per_m2": -5.83, "asymmetry": 0.47, "Vzz_axis": "at 89° to the line to its nearest atom, an H", "isotope": "14N", "quadrupole_coupling_size_MHz": 2.88, "highest_NQR_line_MHz": 2.5}, "N2": {"Vzz_1e21_V_per_m2": -2.31, "asymmetry": 0.15, "Vzz_axis": "at 61° to its shortest bond (to O)", "isotope": "14N", "quadrupole_coupling_size_MHz": 1.14, "highest_NQR_line_MHz": 0.9}}}, "ground_state": {"method": "r²SCAN+rVV10", "program": "dft", "energy_above_hull_meV_per_atom": 314, "magnetic_order": "none"}, "notes_on_the_results": {"notes": ["By Löwdin's projections, N1's p orbital along the axis of Vzz holds 1.54 electrons, and the two across it 1.25 each on average; N2's p orbital along the axis of Vzz holds 1.13 electrons, and the two across it 1.06 each on average. These counts move charge from anions to cations, so they compare only between sites with like neighbours, and to about 0.03 electron. In our tests such counts followed large changes of a gradient, but not always those of about 10%.", "Where the asymmetry is near 1, Vzz's sign and axis say little.", "The remaining notes are on the crystal's structure and ground state.", "Its volume ends 7% smaller than in the measured structure from which it began. The calculation leaves out thermal and zero-point expansion."]}, "run_times": {"this_property": ["r²SCAN+rVV10 single point with electric field gradients (58 atoms, 84 k-points): 57 s on 16 vCPUs (Intel Xeon).", "r²SCAN+rVV10 single point (58 atoms, 84 k-points): 56 s on 16 vCPUs (Intel Xeon).", "Together these used 30 vCPU-minutes."]}}